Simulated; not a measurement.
{"formula": "Nb2O5", "space_group": "C2/m", "property": "point defect", "of": {"defect": "O vacancy", "site": ["O", "4i", 0.3041, 0, 0.7764]}, "method": {"name": "r²SCAN supercell at one k-point, searched from several starting structures in PBEsol, relaxed in VASP, given its energies by single points in our DFT code, corrected for its size, and set against HSE06's band edges, with VASP's changes of energy in a larger supercell of 336 atoms", "program": "VASP 6.6.1 for the supercells' structures, with our DFT code for their energies, our DFT code for the band edges and the permittivity, and pydefect 0.10.1 for the correction", "known_error": "Seven anion vacancies' levels were 0.6 eV from measured ones on average; formation energies were 0.5 eV off for Schottky and Frenkel pairs, nearly all in halides, and a like calculation of neutral oxygen vacancies was 0.8 eV off; those tests had no larger supercell. All those tests but the oxygen vacancies' had VASP's energies for the supercells, and not our DFT code's. The cells weren't relaxed again in our DFT code, which would usually change the energies only slightly. A capture's relaxation and emission peak are more sensitive to that."}, "notes": ["An element's sites are numbered in the order in which the structure lists them. In such a compound of Nb, HSE06's gap may be too wide as well as too narrow, and the levels' depths err with it. The edges' error also passes into the formation energies of charged states, and of those with a shallow or localised carrier.", "The remaining notes are on the crystal's structure and ground state.", "The gap in r²SCAN is typically 20 to 30% too narrow, by our tests."], "caution": "Some of these results are doubtful; see the notes after them.", "structure": {"cell": {"a": 28.752, "b": 3.8, "c": 17.712, "beta": 125.08}, "sites": [["Nb", "4i", 0.0203, 0, 0.3707], ["Nb", "4i", 0.0613, 0, 0.1015], ["Nb", "4i", 0.0751, 0, 0.9024], ["Nb", "4i", 0.1122, 0, 0.6332], ["Nb", "4i", 0.1548, 0, 0.3714], ["Nb", "4i", 0.2079, 0, 0.9021], ["Nb", "4i", 0.2476, 0, 0.6325], ["Nb", "4i", 0.3417, 0, 0.8994], ["O", "4i", 0.015, 0, 0.9403], ["O", "4i", 0.0246, 0, 0.7828], ["O", "4i", 0.0522, 0, 0.6481], ["O", "4i", 0.0652, 0, 0.5004], ["O", "4i", 0.0919, 0, 0.3687], ["O", "4i", 0.102, 0, 0.2238], ["O", "4i", 0.1298, 0, 0.0742], ["O", "4i", 0.1447, 0, 0.9132], ["O", "4i", 0.1689, 0, 0.7802], ["O", "4i", 0.1875, 0, 0.6371], ["O", "4i", 0.2082, 0, 0.5012], ["O", "4i", 0.23, 0, 0.3581], ["O", "4i", 0.2734, 0, 0.0615], ["O", "4i", 0.2855, 0, 0.9148], ["O", "4i", 0.3041, 0, 0.7764], ["O", "4i", 0.3311, 0, 0.6404], ["O", "4i", 0.3764, 0, 0.3557], ["O", "4i", 0.4114, 0, 0.0551], ["O", "4i", 0.4255, 0, 0.9113], ["O", "4i", 0.4808, 0, 0.6472]], "relaxed_in": "r²SCAN", "starting_structure": "a calculated one from the Materials Project"}, "values": {"host_band_gap_eV": 3.04, "stable_charges": [2, 1, 0], "further_charges_may_be_stable": true, "transition_levels": [{"charges": "+2/+1", "above_valence_band_eV": 2.39, "below_conduction_band_eV": 0.65, "kind": "electron localised at the defect"}, {"charges": "+1/0", "above_valence_band_eV": null, "below_conduction_band_eV": null}], "formation_energy_with_fermi_level_at_valence_band_top_eV": {"+2": -3.52, "+1": -1.13, "0": null}, "formation_energy_with_fermi_level_in_mid_gap_eV": -0.48, "growth_for_these_energies": {"favours_the_defect": "most", "chemical_potentials_from_elements_at_0_K_eV": {"O": -3.01}, "in_equilibrium_with": ["solid Nb₁₂O₂₉ from the Materials Project"]}, "opposite_growth": {"chemical_potentials_from_elements_at_0_K_eV": {"O": -1.1}, "in_equilibrium_with": ["O₂ gas at 1000 K and 1 bar"], "adds_to_formation_energy_eV": 1.91}, "unpaired_electrons": {"+2": 0, "+1": 1}, "capture_of_a_carrier": {"charge_before": 1, "captures": "hole", "zero_phonon_line_eV": 2.39, "relaxation_energy_eV": 0.95, "mean_phonon_energy_meV": 80, "huang_rhys_factor": 11.8, "classical_barrier_to_nonradiative_capture_eV": 0.55, "emission_peak_if_radiative_eV": 1.45, "emission_width_at_300_K_eV": 0.68}}, "ground_state": {"method": "r²SCAN", "program": "our DFT code", "energy_above_hull_meV_per_atom": 0, "magnetic_order": "none"}, "notes_on_the_results": {"notes": ["By its imaginary polar vibration the perfect crystal would distort at 0 K, and these numbers are for the undistorted form.", "Charges from +2 to 0 were calculated, in a supercell of 168 atoms whose images lie 11.4 Å apart. There, at one mean-value k-point, away from Γ, VASP relaxed 16 defect structures with PBEsol, and then, with r²SCAN, the best at each charge that the defect held. A relaxation stops, often at its first step in the second functional, once it is predicted to gain under 4 meV more in the first or 8 meV in the second, and that gain is counted. One that runs out of steps may have up to 50 meV left. The size correction (after Kumagai and Oba) uses a static permittivity taken as 25 to over 200 by axis. In our DFT code's perturbation theory with r²SCAN a polar vibration is imaginary, at 83i cm⁻¹, so the crystal has no static permittivity of its own, and that vibration is taken as real and very soft. Each of three sites of O had its own search through the charges. The numbers here are for the site O15, on which the defect costs least in r²SCAN, to within 0.1 eV, in mid-gap. Of the 20 sites that O has, only three were calculated.", "Aligned by the mean electrostatic potential, HSE06's valence-band top lies 0.64 eV below r²SCAN's, and its conduction-band bottom 0.26 eV above r²SCAN's, whose gap is 2.15 eV with the supercell's settings. Unless it is said below, a deep level stays put while those edges move, so its depth changes by that edge's shift.", "The formation energies and levels are from single points in our DFT code with r²SCAN, at the same k-point, on the structures that VASP relaxed: the perfect cell's and the defect's at a charge of +2, and also as the trapped electron distorts it. The elements' energies are our DFT code's too, as the chemical potentials are. The structures, the spins, the orbitals that decide which states count, the band masses, the changes in the larger supercell and the relaxation that follows a capture are VASP's. So are r²SCAN's own gap and band edges above. Any other structure's energy is VASP's, plus the two codes' difference at the nearest of those charges.", "With r²SCAN, VASP also relaxed the states that are stable or nearly so in a larger supercell, of 336 atoms whose images lie 17.2 Å apart, and corrected them likewise. That changed their energies by +0.09 eV at +2 and 0.00 eV at +1 with the electron trapped. The results include those changes, while the structures, the relaxation that follows a capture and any other state's energy are the first cell's. Counting from the valence-band top, the first cell alone gave (+2/+1) at 2.48 eV; (+1/0) not settled.", "At the level (+2/+1) the electron is localised on a single Nb (one with 5 O neighbours). Its energy is taken from the orbital that it fills, in the distorted cell with that orbital empty, since r²SCAN would spread it out, and moves with the conduction-band bottom from r²SCAN to HSE06. The level (+1/0) isn't given: a further electron may well be held like the one before it, but this method can't show how deeply. It isn't known whether the defect can turn negative.", "At a charge of +2, its 2 nearest Nb (at first 1.79 to 2.09 Å away) move by 0.2 to 0.4 Å outwards. At a charge of +1 the defect has the localised electron. 79% of its orbital is on one Nb. The Nb's 5 bonds to O, of 1.78 to 2.15 Å, lengthen by between 0.00 and 0.11 Å.", "At a charge of +1 the defect can capture a hole from the valence-band top, which frees 2.39 eV. The atoms then move, by 2.6 amu^½ Å in mass-weighted distance, and give 0.95 eV to phonons, so the emission peaks at 1.45 eV. Of that relaxation, 0.28 eV is the correction for the cell's size, mostly for the ions' polarisation beyond it. The motion and its forces are only those within the cell. By the forces that set off that motion, the phonons' mean energy is 80 meV, and so the Huang–Rhys factor is 12. That makes the band 0.65 eV wide at half its height in the cold, and 0.68 eV at 300 K. The two states' parabolas cross 0.55 eV up, which is the classical barrier to capture without light. Any error in HSE06's gap passes into these energies. Stiff modes rule the phonons' mean energy, so the Huang–Rhys factor is a lower bound. In our tests in GaN, this method's emission peaks were 0.15 to 0.9 eV too low.", "The levels on the other sites are only for information, and are from r²SCAN's energies in the first supercell, counted from HSE06's valence-band top. On O2 it costs 0.48 eV more in mid-gap, and has (+2/+1) at 2.37 eV; (+1/0) not settled. On O7 it costs 2.81 eV more in mid-gap, and has (+2/+1) at 1.24 eV; (+1/0) at 1.80 eV. So a lower state on another site may have been missed.", "Whether the perfect crystal traps an electron as deeply isn't known.", "These numbers aren't settled, and are only for information. With the Fermi level at the valence-band top, the formation energy came out at 1.91 eV or less at a charge of 0. A bound isn't a run's energy, but that of the next charge with a weakly bound carrier added.", "O₂ is taken as no richer than at 1000 K and 1 bar, and all else is at 0 K. With the Fermi level less than 1.76 eV above the valence-band top its energy is below zero, so it would form until it had pushed the Fermi level back.", "Another form of this crystal is 4 meV per atom lower, so this one may be unstable to a distortion that this supercell can't hold."]}, "run_times": {"this_property": ["Our DFT code, r²SCAN single point, 4 runs: from 24 s (56 atoms, 20 k-points) to 3.4 min (168 atoms, 1 k-point) on 4 vCPUs, summing to 7.8 min.", "Our DFT code, HSE06 single point with band energies (56 atoms, 12 k-points, bands at 4 k-points): 3.5 min on 32 vCPUs (AMD EPYC).", "Our DFT code, r²SCAN single point with band energies, 2 runs (56 atoms, 48 k-points): 41 s (bands at 4 k-points) and 4.5 min (bands at 13 k-points) on 4 vCPUs.", "Our DFT code, r²SCAN DFPT Γ-point phonons, permittivity and Born charges with their ground state (56 atoms, 40 k-points, further k-points of its own for the field's response): 7.0 min on 16 vCPUs (AMD EPYC).", "pydefect, finite-size charge corrections, 25 runs: 4 to 14 s each on 4 vCPUs, summing to 3.1 min.", "Its runs, timed or not, include those on the perfect crystal, and any on an element, but not those behind its hull of competing phases."]}}